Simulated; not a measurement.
{"formula": "Na3Mn2Br8", "space_group": "C2/m", "property": "band gap", "method": {"name": "HSE06, without phonons or spin–orbit coupling", "program": "dft", "known_error": "In our tests HSE06 and r²SCAN disagreed on which magnets are half-metals, as on Co₂MnSi and Co₂FeSi, and we have no test of one spin's gap against measurement."}, "notes": ["HSE06 exaggerates a metal's splitting of the spins, and can make a half-metal of one that really has no such gap, or no moments.", "The calculation keeps the crystal's symmetry, so it could miss a gap that needs orbitals or charges to order, or atoms to pair.", "The remaining notes are on the crystal's structure and ground state.", "r²SCAN+U+rVV10 can choose the wrong magnetic order, or give one to a crystal that really has none."], "caution": "The crystal's structure or ground state is in some doubt; see the notes after the results.", "structure": {"cell": {"a": 13.895, "b": 7.937, "c": 6.668, "beta": 106.89}, "sites": [["Na", "2a", 0, 0, 0], ["Na", "4h", 0, 0.2589, 0.5], ["Mn", "4i", 0.2492, 0, 0.494], ["Br", "4i", 0.1338, 0, 0.7318], ["Br", "4i", 0.3618, 0, 0.2596], ["Br", "8j", 0.1404, 0.2496, 0.2564]], "relaxed_in": "r²SCAN+U+rVV10 (U = 1.7 eV on Mn)", "starting_structure": "a calculated one from the Alexandria database"}, "values": {"band_gap_eV": 0.0, "gap_of_one_spin_eV": 4.45, "sizes_of_the_largest_moments_within_atomic_spheres_μB": {"Mn": 4.31}}, "ground_state": {"method": "r²SCAN+U+rVV10", "program": "dft", "energy_above_hull_meV_per_atom": 77, "band_gap_eV": 0.0, "magnetic_order": "ferromagnetic", "kind_of_order_is_decided_in_this_method": false}, "notes_on_the_results": {"notes": ["It is a half-metal in HSE06: the minority spin has a gap of 4.45 eV, with the Fermi level about 0.8 eV above the gap's lower edge.", "In r²SCAN+U+rVV10 it is a half-metal too.", "The remaining notes are on the crystal's structure and ground state.", "The magnetic order is undecided, since the lowest states are too close to rank with confidence.", "The crystal comes out as a metal with its U, which suits insulators: a U favours moments, and an order of charges or orbitals that would open a gap can be missed."]}, "run_times": {"this_property": ["HSE06 single point with band energies (13 atoms, 48 k-points, bands at 13 k-points, spin-polarised): 74 s on 16 vCPUs (Intel Xeon).", "HSE06 single point with band energies (13 atoms, 48 k-points, bands at 13 k-points, spin-polarised): 58 s on 32 vCPUs (Intel Xeon).", "PBEsol+U single point, 2 runs (13 atoms, 9 k-points, spin-polarised): 4 s each on 4 vCPUs (AMD EPYC).", "PBEsol+U search for the lowest filling of the orbitals (13 atoms, 9 k-points, spin-polarised, light settings): 13 s on 4 vCPUs (Intel Xeon).", "Together these used 52 vCPU-minutes."]}}